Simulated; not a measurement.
{"formula": "MnNi5Zn4", "space_group": "P4/mmm", "property": "magnetocrystalline anisotropy and orbital moments", "method": {"name": "r²SCAN with spin–orbit coupling, in the projected form, by second variation, summed by tetrahedra", "program": "dft", "known_error": "On 20 ferromagnetic metals in our tests, given their measured structures and orders, it had the measured easy direction for 16 and the anisotropy constant within a factor of two for 10, but another order can reverse its sign. r²SCAN has no unique form for spins that can tilt. On 60 random magnets with small cells, in the DFT code but with smearing, older PAW data and coarser k-meshes, the spin–orbit part in its multicollinear form, which we trust less, differed from the projected form's by a median of 21%, and had the other sign for 6. In the projected form, second variation came within 10% of self-consistent runs for 56 of the 58 of those that had both."}, "notes": ["These values belong to the calculated collinear order, which may well not be the real one, and another order would have others.", "The anisotropy is for 0 K, and includes the dipolar energy. We haven't tested the orbital moments against measurements.", "An element's sites are numbered as they come in the structure.", "The remaining notes are on the crystal's structure and ground state.", "r²SCAN can give a metal moments that are too large, or that the real one lacks, and can choose the wrong order."], "caution": "The crystal's structure or ground state is in some doubt; see the notes after the results.", "structure": {"cell": {"a": 2.874, "c": 14.209}, "sites": [["Mn", "1a", 0, 0, 0], ["Ni", "1d", 0.5, 0.5, 0.5], ["Ni", "2h", 0.5, 0.5, 0.1019], ["Ni", "2h", 0.5, 0.5, 0.3022], ["Zn", "2g", 0, 0, 0.2025], ["Zn", "2g", 0, 0, 0.401]], "relaxed_in": "r²SCAN", "starting_structure": "a calculated one from the Alexandria database"}, "values": {"anisotropy_constant_MJ_per_m3": -0.14, "anisotropy_energy_meV_per_magnetic_atom": -0.034, "easy_plane_at_right_angles_to": "c", "direction_is_clear_of_the_k_point_error": true, "field_that_turns_it_out_of_the_plane_T": 0.63, "spin_magnetisation_T": 0.55, "orbital_moments_μB": {"spins along c": {"Mn": 0.015, "Ni1": 0.017, "Ni2": 0.041, "Ni3": 0.017}, "spins along a": {"Mn": 0.014, "Ni1": 0.016, "Ni2": 0.038, "Ni3": 0.018}}}, "ground_state": {"method": "r²SCAN", "program": "dft", "energy_above_hull_meV_per_atom": 16, "magnetic_order": "ferromagnetic", "kind_of_order_is_decided_in_this_method": false}, "notes_on_the_results": {"notes": ["Spin–orbit coupling is added to the collinear state by second variation. In r²SCAN the spin moments within atomic spheres are Mn 3.67, Ni1 0.20, Ni2 0.73, Ni3 0.21 μB. The magnetic atoms are taken to be those of Mn and Ni2.", "The spins lie in the plane at right angles to c. Along c they cost 0.0340 meV per magnetic atom more, so K = −0.139 MJ/m³, to within about 0.010 from the k-points and how they are summed.", "In meV per magnetic atom, the energy along a less that along c is made of +0.030 from spin–orbit coupling in second variation with smearing, +0.005 from removing the smearing and −0.069 from the dipolar fields between the atoms (without a sample's shape). Half the change in each element's spin–orbit energy is Mn −0.003, Ni +0.032, Zn +0.001. That splits what two elements cause together equally between them, and would add up to the first part if second order were exact.", "Orbital moments are means over a site's atoms, projected on orthogonalised (Löwdin) atomic orbitals, in second variation, and positive where parallel to the atom's spin.", "As a magnet it has no easy axis, and so no magnetic hardness.", "The dipolar part is summed over the spin density of the run without spin–orbit coupling. It leaves out each atom's field on itself, taking an atom to be all the points that lie nearest to it.", "In its projected form, r²SCAN sees the spin density only along the direction that is being tested, so a tilt of the spins away from that direction has no exchange field.", "The finest k-mesh has 4,056 points. The directions' energies are summed on it by tetrahedra, which have no smearing but converge more slowly with the k-mesh. The density, the spin and orbital moments and the elements' shares have a Gaussian smearing of 0.1 eV. The PAW data and the cutoff, of 528 eV, are the defaults of the DFT code.", "The remaining notes are on the crystal's structure and ground state.", "The magnetic order is undecided, since the lowest states are too close to rank with confidence."]}, "run_times": {"this_property": ["r²SCAN single point (10 atoms, 507 k-points, spin-polarised): 21 s on 4 vCPUs (Intel Xeon).", "NumPy and SciPy, dipolar sum over the spin density: 4 s on 4 vCPUs (Intel Xeon).", "r²SCAN single point with force-theorem magnetic anisotropy, continued from the converged state (10 atoms, 507 k-points, 4,056-point k-mesh for the non-self-consistent bands, spin-polarised): 3.7 min on 4 vCPUs (Intel Xeon).", "Together these used 17 vCPU-minutes."]}}